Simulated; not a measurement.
{"formula": "BaSrAs2", "space_group": "P-62m", "property": "phonon spectrum", "method": {"name": "harmonic phonons by finite displacements in r²SCAN+rVV10", "program": "The DFT code for the forces and phonopy 4.13 for the interpolation, with our own scripts for the force constants and sums", "known_error": "In our tests of r²SCAN on insulators without moments, the highest optical frequency at Γ, without any longitudinal shift, was typically 1.3% from the measured one (91 crystals) and the entropy at 298 K 1.2% (62), with nine in ten within about 6 and 4%, but one soft polar mode was 30% too low."}, "notes": ["The force constants are from frozen waves at 4 distinct wavevectors, on a superlattice that is at least 12 Å across.", "The LO–TO splitting is from Born charges and ε∞ found by perturbation theory with r²SCAN.", "The sums over the modes are given whether or not the crystal survives to each temperature, and leave out anharmonicity and thermal expansion.", "An instability between the calculated wavevectors could be missed, as could a weak one to a uniform strain.", "The Debye temperature is that of a Debye spectrum with the same mean frequency, and can lie far from the usual one, which rests on the sound waves.", "The dispersion's lines are in the reciprocal axes of the conventional cell, and run from Γ up to the wave that doubles the primitive cell. A point with * is interpolated, which is least sure for the lowest branches, and can make a real mode imaginary. At ζ = 0 the longitudinal modes have their shift for that direction."], "caution": "The crystal's structure or ground state is in some doubt; see the notes after the results.", "structure": {"cell": {"a": 8.446, "c": 6.439}, "sites": [["Ba", "3f", 0.3595, 0, 0], ["Sr", "3g", 0.6901, 0, 0.5], ["As", "2e", 0, 0, 0.1976], ["As", "4h", "1/3", "2/3", 0.3052]], "relaxed_in": "r²SCAN+rVV10", "starting_structure": "a calculated one from the Open Quantum Materials Database"}, "values": {"has_imaginary_modes": false, "highest_frequency_cm-1": 239, "optical_frequencies_at_gamma_cm-1": [77, 77, 87, 87, 87, 87, 88, 89, 89, 93, 98, 98, 100, 100, 103, 103, 112, 117, 117, 124, 124, 133, 134, 134, 137, 137, 143, 143, 152, 152, 214, 232, 234], "frequencies_at_zone_boundary_cm-1": {"M": [47, 49, 51, 53, 56, 71, 74, 79, 88, 91, 95, 96, 97, 98, 98, 100, 102, 102, 104, 105, 106, 111, 111, 126, 128, 130, 138, 141, 146, 149, 152, 168, 172, 214, 233, 234], "L": [48, 58, 58, 65, 67, 69, 72, 72, 74, 79, 79, 79, 100, 104, 105, 110, 112, 115, 115, 120, 120, 124, 127, 127, 136, 137, 138, 140, 140, 144, 148, 151, 152, 218, 236, 237], "A": [58, 58, 64, 64, 64, 76, 76, 81, 81, 85, 86, 90, 90, 90, 90, 99, 104, 118, 119, 119, 124, 127, 127, 129, 129, 135, 141, 141, 142, 143, 143, 152, 152, 218, 235, 239]}, "dispersion_cm-1": {"(ζ, 0, 0)": {"ζ = 0": [0, 0, 0, 77, 77, 87, 87, 87, 87, 88, 89, 89, 93, 98, 98, 100, 101, 103, 103, 112, 117, 117, 124, 124, 133, 134, 134, 137, 137, 143, 147, 151, 183, 214, 232, 234], "ζ = 1/4*": [23, 27, 42, 70, 70, 74, 74, 86, 88, 89, 90, 96, 96, 96, 98, 98, 101, 102, 104, 109, 113, 113, 120, 126, 127, 131, 136, 139, 145, 149, 151, 154, 180, 214, 233, 234], "ζ = 1/2": [47, 49, 51, 53, 56, 71, 74, 79, 88, 91, 95, 96, 97, 98, 98, 100, 102, 102, 104, 105, 106, 111, 111, 126, 128, 130, 138, 141, 146, 149, 152, 168, 172, 214, 233, 234]}, "(ζ, ζ, 0)": {"ζ = 0": [0, 0, 0, 77, 77, 87, 87, 87, 87, 88, 89, 89, 93, 98, 98, 100, 101, 103, 103, 112, 117, 117, 124, 124, 133, 134, 134, 137, 137, 143, 147, 151, 183, 214, 232, 234], "ζ = 1/3*": [45, 45, 46, 58, 58, 59, 87, 87, 91, 91, 95, 95, 96, 96, 97, 100, 101, 103, 103, 105, 111, 111, 112, 112, 127, 127, 130, 148, 148, 152, 164, 164, 166, 214, 233, 233], "ζ = 1/2": [47, 49, 51, 53, 56, 71, 74, 79, 88, 91, 95, 96, 97, 98, 98, 100, 102, 102, 104, 105, 106, 111, 111, 126, 128, 130, 138, 141, 146, 149, 152, 168, 172, 214, 233, 234]}, "(0, 0, ζ)": {"ζ = 0": [0, 0, 0, 77, 77, 87, 87, 87, 87, 88, 89, 89, 93, 98, 98, 100, 100, 103, 103, 117, 117, 124, 124, 130, 134, 134, 137, 137, 143, 143, 151, 151, 151, 214, 232, 234], "ζ = 1/4*": [33, 33, 49, 72, 77, 77, 82, 82, 84, 84, 89, 91, 91, 94, 94, 95, 108, 114, 114, 121, 122, 122, 127, 127, 130, 132, 139, 139, 143, 143, 149, 152, 152, 216, 234, 237], "ζ = 1/2": [58, 58, 64, 64, 64, 76, 76, 81, 81, 85, 86, 90, 90, 90, 90, 99, 104, 118, 119, 119, 124, 127, 127, 129, 129, 135, 141, 141, 142, 143, 143, 152, 152, 218, 235, 239]}}, "density_of_states": {"bin_width_cm-1": 20, "percent_of_modes": [0, 2, 7, 15, 17, 20, 16, 14, 2, 0, 3, 6]}, "mean_frequency_cm-1": 115, "mean_frequency_by_element_cm-1": {"Ba": 90, "Sr": 113, "As": 129}, "debye_temperature_of_the_mean_frequency_K": 221, "widest_gap_cm-1": 31, "branch_groups": [{"branches": 33, "range_cm-1": [0, 183], "kinetic_energy_percent": {"As": 46, "Ba": 27, "Sr": 27}}, {"branches": 1, "range_cm-1": [214, 218], "kinetic_energy_percent": {"As": 97}}, {"branches": 2, "range_cm-1": [232, 239], "kinetic_energy_percent": {"As": 98}}], "zero_point_energy_meV_per_atom": 21.4, "vibrational_free_energy_meV_per_atom": {"50 K": 20, "100 K": 14, "200 K": -12, "298 K": -51, "600 K": -212, "1000 K": -486}, "vibrational_entropy_J_per_K_mol_atoms": {"50 K": 6.2, "100 K": 17.3, "200 K": 32.5, "298 K": 42.0, "600 K": 59.2, "1000 K": 71.9}, "isochoric_heat_capacity_J_per_K_mol_atoms": {"50 K": 11.7, "100 K": 19.7, "200 K": 23.4, "298 K": 24.2, "600 K": 24.8, "1000 K": 24.9}, "isochoric_specific_heat_at_298_K_J_per_g_K": 0.258, "mean_on_site_force_constant_N_per_m": {"Ba": 73, "Sr": 72, "As": 85}, "rms_displacement_along_one_axis_at_298_K_Å": {"Ba": 0.101, "Sr": 0.102, "As": 0.106}, "rms_displacement_along_one_axis_at_0_K_Å": {"Ba": 0.04, "Sr": 0.044, "As": 0.046}, "rms_displacement_by_axis_at_298_K_Å": {"Ba": {"c": 0.101, "perpendicular to c": 0.102}, "Sr": {"c": 0.104, "perpendicular to c": 0.101}, "As": {"c": 0.099, "perpendicular to c": 0.11}}}, "ground_state": {"method": "r²SCAN+rVV10", "program": "dft", "energy_above_hull_meV_per_atom": 3, "magnetic_order": "none"}, "notes_on_the_results": {"notes": ["The optical frequencies at Γ are without the shift of the longitudinal modes, which takes none above the highest.", "The zone's boundary is listed only where a wave doubles the cell. The softest mode there has 42% of its kinetic energy on Ba, 39% on As and 18% on Sr, and moves the atoms mostly perpendicular to c. Ba moves furthest.", "The remaining notes are on the crystal's structure and ground state.", "At its size, the gap in r²SCAN+rVV10 is typically 20 to 40% too narrow, by our tests, and can be under half the real one."]}, "run_times": {"this_property": ["r²SCAN+rVV10 single point, 34 runs: from 17 s (12 atoms, 288 k-points) to 2.1 min (24 atoms, 144 k-points) on 16 vCPUs (AMD EPYC), summing to 48 min.", "r²SCAN DFPT permittivity and Born charges with their ground state (12 atoms, 80 k-points, 252-point k-mesh for the density and further k-points of its own for the field's response): 90 s on 16 vCPUs (AMD EPYC).", "phonopy, phonon spectrum and thermal properties from given force constants (12 atoms): 2 s on 4 vCPUs (AMD EPYC).", "phonopy, phonon density of states from given force constants (12 atoms): 2 s on 4 vCPUs (AMD EPYC).", "phonopy, phonon dispersion from given force constants (12 atoms): 1 s on 4 vCPUs (AMD EPYC).", "Together these used 13 vCPU-hours."]}}